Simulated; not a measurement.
{"formula": "UCuGe", "space_group": "P-6m2", "property": "plasma frequency and Fermi velocity", "method": {"name": "r²SCAN", "program": "The DFT code and BoltzTraP2 26.3.1", "known_error": "In our tests on 28 metals, its plasma frequencies missed the measured ones by 13% in the median and were mostly too high, most of all in the magnets Fe and FeSn, at 1.7 and 2.6 times the measured."}, "notes": ["BoltzTraP2 interpolated the bands from 538 irreducible k-points. The sums over the Fermi surface are at 300 K, without spin–orbit coupling. The plasma frequency is Drude's, unscreened. All electrons are taken to have one mean free path λ, which isn't calculated. Correlations that make electrons heavier are left out.", "In reality an actinide's 5f bands are much changed by spin–orbit coupling and by correlation, which are left out, so these figures are only a rough guide wherever those bands reach the Fermi level.", "These are the figures of the magnetic order that is given, and can change much with that order.", "The remaining notes are on the crystal's structure and ground state.", "A partly filled 5f shell has several states in r²SCAN, and a calculation can end in one that is up to 0.1 eV per atom above the lowest, with another gap and another ranking of the magnetic orders. In our tests, r²SCAN's volumes for metals with moments on uranium ran from 4% too small to 7% too large.", "DFT can miss strong correlation in the 5f bands of uranium, so the real states at the Fermi level may be quite different.", "r²SCAN can give a metal moments that are too large, or that the real one lacks, and can choose the wrong order."], "caution": "The crystal's structure or ground state is in some doubt; see the notes after the results.", "values": {"plasma_frequency_eV": 2.18, "rms_fermi_velocity_1e5_m_per_s": 2.25, "resistivity_times_mean_free_path_1e-16_ohm_m2": 25.3, "lowest_plasma_frequency_eV": 1.98, "highest_plasma_frequency_eV": 2.27, "resistivity_times_mean_free_path_along_best_axis_1e-16_ohm_m2": 22.7, "resistivity_times_mean_free_path_along_worst_axis_1e-16_ohm_m2": 33.1, "spin_polarisation_of_current_percent": 74}, "structure": {"cell": {"a": 4.167, "c": 3.965}, "sites": [["U", "1a", 0, 0, 0], ["Cu", "1d", "1/3", "2/3", 0.5], ["Ge", "1f", "2/3", "1/3", 0.5]], "relaxed_in": "r²SCAN", "starting_structure": "a calculated one from the Materials Project"}, "ground_state": {"method": "r²SCAN", "program": "dft", "energy_above_hull_meV_per_atom": 0, "magnetic_order": "ferromagnetic", "kind_of_order_is_decided_in_this_method": false}, "notes_on_the_results": {"notes": ["The plasma frequency is 2.27 eV in the ab plane and 1.98 along c, with a root mean square of 2.18.", "The resistivity times λ is 22.7 × 10⁻¹⁶ Ω m² in the ab plane and 33.1 along c, with a harmonic mean of 25.3.", "The mean plasma frequency is 2.03 eV for the majority spin and 0.79 eV for the minority spin, which add in squares. In these sums the two spins have 0.69 and 0.02 states per eV and atom, with root-mean-square velocities of 2.13 and 4.66 × 10⁵ m/s. With one relaxation time, the current's spin polarisation is 74%, in favour of the majority spin.", "The remaining notes are on the crystal's structure and ground state.", "The ground state's moments on uranium are the spins alone, without the orbital moments that spin–orbit coupling brings. The real moments on uranium, and their order, may be quite different, and in many such metals they vanish.", "The magnetic order is undecided, since the lowest states are too close to rank with confidence.", "A distortion to a lower symmetry strains the crystal by up to 0.7% and shifts atoms by up to 0.03 Å, which is averaged out in the structure that is given."]}, "run_times": {"this_property": ["r²SCAN single point with band energies, 3 runs (3 atoms, 3,584 k-points, spin-polarised): from 84 s (bands at 320 k-points) to 96 s (bands at 232 k-points) on 16 vCPUs (AMD EPYC), summing to 4.5 min.", "BoltzTraP2, band interpolation and Boltzmann transport, 2 runs (3 atoms, 7 bands): 10 s (232 irreducible k-points) and 12 s (538 irreducible k-points) on 4 vCPUs (AMD EPYC).", "Together these used 73 vCPU-minutes."]}}